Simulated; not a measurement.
{"formula": "K6SrI8", "space_group": "Fm-3m", "property": "spin–orbit splittings at the band edges", "method": {"name": "r²SCAN with spin–orbit coupling", "program": "dft", "known_error": "In our tests on 11 semiconductors with no atom heavier than tellurium, r²SCAN's split-off energies were typically 5% under the measured ones (in Carrier and Wei, arXiv:cond-mat/0403409), while its gaps are usually too narrow, and its spin splittings have had only one test against measurement (Sakano et al., arXiv:1205.3005)."}, "notes": ["The bands, and so the gap, were made self-consistent with spin–orbit coupling, with no atom moved.", "The crystal has an inversion, which with time reversal keeps every level twofold, so no band's spins are split.", "The remaining notes are on the crystal's structure and ground state.", "The gap of a halide in r²SCAN+rVV10 is typically 25 to 35% too narrow, by our tests.", "With spin–orbit coupling a gap in r²SCAN+rVV10 is usually too narrow, so it needn't be nearer the real one than the gap without."], "caution": "Some of these results are doubtful; see the notes after them.", "values": {"r²SCAN_gap_without_the_coupling_eV": 4.79, "r²SCAN_gap_with_the_coupling_eV": 4.47, "valence_top_at": "Γ", "conduction_bottom_at": "Γ", "valence_spin_splitting_meV": 0, "valence_spin_splitting_coefficient_α_eV_Å": 0, "conduction_spin_splitting_meV": 0, "conduction_spin_splitting_coefficient_α_eV_Å": 0}, "structure": {"cell": {"a": 13.969}, "sites": [["K", "24d", 0, 0.25, 0.25], ["Sr", "4a", 0, 0, 0], ["I", "8c", 0.25, 0.25, 0.25], ["I", "24e", 0.2358, 0, 0]], "relaxed_in": "r²SCAN+rVV10", "starting_structure": "a calculated one from the Alexandria database"}, "ground_state": {"method": "r²SCAN+rVV10", "program": "dft", "energy_above_hull_meV_per_atom": 9, "magnetic_order": "none"}, "notes_on_the_results": {"notes": ["Without the coupling, the valence edge at Γ is a threefold level. With it, the second pair of levels there lies under 1 meV lower than the first, and the third 391 meV lower. The closest fit to one threefold level has a split-off energy of 391 meV. That doesn't count as a value, since without the coupling another level lies 341 meV lower, and the coupling here may be strong enough to mingle the two.", "Without the coupling, the conduction edge isn't a threefold level that lies clear of the other bands, so it gets no split-off energy."]}, "run_times": {"this_property": ["r²SCAN single point, 2 runs (15 atoms): 9 s (16 k-points) and 18 s (4×4×4 k-mesh) on 4 vCPUs (Intel Xeon).", "r²SCAN single point with band energies (15 atoms, 16 k-points, bands at 22 k-points): 10 s on 16 vCPUs (Intel Xeon).", "r²SCAN single point with band energies (15 atoms, 16 k-points, bands at 2 k-points): 15 s on 4 vCPUs (Intel Xeon).", "r²SCAN+SOC single point with band energies (15 atoms, 16 k-points, with a search for the band edges over many further k-points): 22 s on 16 vCPUs (Intel Xeon).", "Together these used 11 vCPU-minutes."]}}